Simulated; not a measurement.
{"material": "amorphous Ga₅₂Ge₂₈W₂₀ oxide", "nominal_atomic_percent": {"Ga": 17.69, "Ge": 9.52, "O": 65.99, "W": 6.8}, "how_its_cells_were_made": "The learned potential PET-MAD-S 1.6 cooled 6 melts of about 102 atoms (starting temperature 3200 to 3800 K) at 70 to 83 K/ps, with its pressure corrected to DFT's, to 45% of their starting temperature, and then to 300 K in a few ps. VASP, in r²SCAN+rVV10 without spin, then relaxed each glass's atoms and volume at 0 K. Springs kept the hot anions from pairing. So fast a quench leaves more disorder than a real glass has, and the composition may really crystallise or unmix.", "cell": "Number 6 of 6. One cell's values scatter about the glass's.", "atoms_in_the_cell": {"Ga": 18, "Ge": 10, "O": 68, "W": 7}, "structure": {"method": "A learned potential's quench, last relaxed in r²SCAN+rVV10 by our DFT code.", "cubic_cell_side_angstrom": 11.66, "positions_angstrom": {"Ga": [[8.22, 4.35, 10.08], [2.56, 9.34, 8.58], [7.77, 6.75, 6.04], [2.2, 5.0, 5.02], [7.03, 1.73, 2.75], [5.03, 4.65, 10.44], [10.57, 2.89, 0.71], [9.9, 1.8, 9.68], [10.16, 0.4, 7.14], [0.17, 8.44, 11.04], [11.55, 6.79, 4.19], [2.4, 6.37, 2.09], [6.82, 5.72, 1.11], [3.77, 9.31, 2.62], [9.83, 9.58, 1.26], [4.95, 4.97, 3.42], [3.84, 3.56, 1.15], [4.78, 7.78, 0.22]], "Ge": [[0.55, 11.26, 10.56], [2.6, 6.69, 10.07], [1.15, 4.56, 11.41], [7.8, 11.37, 8.86], [7.52, 2.39, 7.44], [8.42, 0.54, 0.4], [3.36, 0.19, 0.43], [3.96, 1.61, 3.23], [7.6, 4.0, 4.73], [4.95, 10.46, 9.88]], "O": [[1.46, 3.29, 5.0], [1.83, 0.48, 11.33], [10.62, 10.44, 2.74], [9.26, 10.77, 8.14], [1.73, 7.53, 11.35], [4.32, 9.14, 10.83], [11.2, 1.5, 3.77], [8.69, 5.85, 0.93], [2.61, 0.94, 4.04], [3.88, 3.37, 3.13], [2.73, 9.08, 4.13], [5.71, 2.97, 6.97], [6.73, 6.23, 3.06], [4.65, 4.86, 8.69], [7.2, 8.04, 4.85], [10.53, 4.23, 1.95], [8.91, 7.58, 7.22], [3.27, 5.82, 3.68], [3.56, 4.86, 6.24], [2.78, 7.53, 8.6], [6.32, 6.08, 6.97], [9.3, 5.65, 9.37], [8.4, 0.75, 10.24], [2.35, 4.8, 1.07], [8.43, 10.5, 0.58], [3.95, 10.46, 8.47], [11.54, 8.58, 4.76], [2.7, 1.51, 6.67], [11.31, 0.68, 9.55], [3.61, 1.63, 1.46], [4.13, 3.28, 11.07], [3.6, 7.72, 1.7], [8.43, 0.62, 3.26], [8.58, 5.32, 5.29], [7.41, 3.65, 8.65], [6.91, 0.79, 7.82], [6.65, 10.27, 9.53], [10.0, 1.18, 0.9], [8.45, 8.7, 2.48], [5.57, 9.28, 3.01], [4.7, 0.16, 10.98], [7.99, 2.61, 5.74], [10.54, 7.91, 0.77], [1.87, 5.09, 9.91], [1.21, 9.86, 9.71], [0.87, 6.1, 5.47], [7.09, 1.49, 0.95], [7.57, 3.45, 3.08], [11.46, 5.66, 0.03], [9.98, 6.55, 3.27], [5.87, 4.52, 4.94], [0.55, 2.96, 11.55], [11.3, 10.17, 11.64], [8.18, 8.11, 9.99], [5.21, 4.86, 1.59], [6.38, 7.56, 1.02], [9.81, 11.31, 5.46], [10.98, 7.95, 9.45], [4.19, 6.33, 10.88], [1.75, 9.37, 6.87], [0.89, 11.19, 4.96], [9.35, 1.93, 7.91], [0.65, 6.59, 2.49], [0.05, 1.26, 6.62], [3.2, 10.7, 1.71], [6.77, 4.98, 11.01], [9.53, 3.23, 10.77], [5.55, 1.05, 3.56]], "W": [[10.36, 6.03, 1.55], [5.16, 4.67, 7.0], [10.08, 0.16, 3.77], [6.92, 8.08, 3.06], [1.34, 9.52, 5.18], [9.34, 7.39, 8.98], [1.48, 1.56, 5.5]]}}, "density": {"method": "The volume that VASP's r²SCAN+rVV10 gave after the learned potential's quench.", "known_error": "It was 4% from the measured density (root mean square) in 45 oxide glasses and dense films.", "g_per_cm3": 4.56}, "thermal_conductivity": {"method": "Calculated by the harmonic theory of Allen and Feldman, in r²SCAN+rVV10 without spin, by our plane-wave PAW DFT code. That relaxed the cell's atoms again at its volume, to 0.003 eV/Å, and found its force constants by perturbation theory, at 500 eV and Γ. They were interpolated to 4×4×4 wavevectors, with the long-ranged forces of the Born charges. A mode's diffusivity sums its couplings to the others by the heat flux, and we gave that sum's delta function a Gaussian's standard deviation of 1 meV, which is four spacings of the lower half of the modes. The modes have Bose–Einstein statistics, and the structure is frozen at every temperature. Anharmonicity, the long free paths of sound waves, any electrons' heat and a film's interfaces are left out.", "known_error": "It usually reads low, and it failed its check on films. For about 55 bulk oxide glasses at room temperature, it gave a median 0.8 of the measured value, and 0.65 to 1.1 for eight in ten. About a quarter of those were measured as diffusivities, which we multiplied by our own heat capacities. For 19 oxide and nitride films the median was 0.8 too, but that range was 0.5 to 1.6, and it predicted the changes between one laboratory's films no better than assuming none. In–Zn and In–Ga–Zn oxides read 0.45 to 0.75, and no oxide of Hf or Zr could be checked. Other temperatures are nearly unchecked, and the cold values can be much lower still, as Si₃N₄'s was at 100 K.", "at_300_k_w_per_m_k": 0.526, "along_x_y_and_z_at_300_k_w_per_m_k": [0.572, 0.474, 0.533], "by_temperature_w_per_m_k": {"100 K": 0.333, "150 K": 0.416, "200 K": 0.466, "250 K": 0.501, "300 K": 0.526, "400 K": 0.56, "500 K": 0.58, "600 K": 0.593}}, "dielectric_response": {"method": "Perturbation theory in r²SCAN+rVV10 by our DFT code, on a shifted 2×2×2 mesh, with the ions' part from the harmonic modes at Γ. One soft mode can dominate that part in a cell.", "known_error": "These weren't themselves checked against measurements. In 356 oxide cells both constants were a median 2% above those of a method in VASP, whose static constant erred by about 25% against measured oxides. That one was 1.6 to 1.8 times too high for five of nine films with much La or Zr, and only 0.4 to 0.6 of the four highest measured constants, those of Nb₂O₅, SrTa₂O₆, LaLuO₃ and a bismuth borate.", "electronic_dielectric_constant": 2.97, "static_dielectric_constant": 7.92, "mean_born_charges_e": {"Ga": 3.03, "Ge": 3.31, "O": -1.76, "W": 4.6}}, "run_times": ["r²SCAN+rVV10 relaxation, perturbation theory with a field and Allen–Feldman sums in our DFT code (103 atoms): 713 s on 16 vCPUs (AMD EPYC)."]}